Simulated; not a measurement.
{"formula": "CsAg3S2", "space_group": "C2/m", "property": "dielectric response", "method": {"name": "r²SCAN perturbation theory, at 0 K", "program": "dft", "known_error": "In our tests against measurements, in r²SCAN, electronic permittivities over 5, in transition metals' compounds, were typically 16% too high (12 crystals), and static ones under 20 in those compounds were 13% off (10, mostly measured at room temperature)."}, "notes": ["In our tests on crystals that have gaps under 1.5 eV and no Pb or Bi, the electronic permittivity was up to 40% off.", "The indices and the reflectance, at normal incidence, hold well below the gap and above the vibrations, and the polarisability is by Clausius and Mossotti's relation. A single permittivity is a mean over directions, and the single index and the reflectance follow from the mean electronic permittivity. The principal indices are listed lowest first, and the birefringence is their spread.", "Tensors have x along a and y in the plane of a and b, and a Born tensor is that of the atom at its site's listed position, with a row for each direction of the field. An element's sites are numbered in the structure's order.", "The listed frequencies are harmonic, at Γ and transverse, with each degenerate set given once. Stability away from Γ wasn't calculated.", "The remaining notes are on the crystal's structure and ground state.", "A real form can lie above another if it is made at high pressure or temperature. DFT can also misrank two forms, as r²SCAN puts rutile above anatase, and hcp Co above bcc.", "r²SCAN puts Cu's and Ag's filled d levels too high, so such a compound's gap is typically 0.6 to 1.1 eV too narrow, and can close."], "caution": "Some of these results are doubtful; see the notes after them.", "structure": {"cell": {"a": 16.147, "b": 4.325, "c": 9.118, "beta": 112.88}, "sites": [["Cs", "4i", 0.1343, 0, 0.0414], ["Ag", "4i", 0.0601, 0, 0.4056], ["Ag", "4i", 0.3104, 0, 0.5824], ["Ag", "4i", 0.4053, 0, 0.3561], ["S", "4i", 0.1918, 0, 0.689], ["S", "4i", 0.4769, 0, 0.7631]], "relaxed_in": "r²SCAN", "starting_structure": "a measured one from the Crystallography Open Database"}, "values": {"static_permittivity": 13.2, "electronic_permittivity": 6.33, "ionic_permittivity": 6.88, "refractive_index": 2.52, "principal_refractive_indices": [2.271, 2.626, 2.637], "birefringence": 0.367, "reflectance_below_the_gap": 0.186, "electronic_polarisability_Å3_per_formula_unit": 22.4, "static_permittivity_tensor": [[11.3, 0, -0.8], [0, 17.2, 0], [-0.8, 0, 11.1]], "electronic_permittivity_tensor": [[6.89, 0, -0.02], [0, 6.96, 0], [-0.02, 0, 5.16]], "born_charges_e": [{"site": "Cs", "mean": 1.5, "tensor": [[1.21, 0, 0], [0, 1.21, 0], [0.06, 0, 2.1]]}, {"site": "Ag1", "mean": 0.93, "tensor": [[0.57, 0, 0.46], [0, 1.5, 0], [0.21, 0, 0.7]]}, {"site": "Ag2", "mean": 0.92, "tensor": [[1.38, 0, -0.16], [0, 0.73, 0], [0.01, 0, 0.63]]}, {"site": "Ag3", "mean": 0.98, "tensor": [[1.18, 0, -0.22], [0, 1.45, 0], [-0.19, 0, 0.31]]}, {"site": "S1", "mean": -2.2, "tensor": [[-2.19, 0, -0.08], [0, -2.61, 0], [-0.08, 0, -1.79]]}, {"site": "S2", "mean": -2.13, "tensor": [[-2.15, 0, 0], [0, -2.28, 0], [-0.01, 0, -1.95]]}], "infrared_active_frequencies_cm-1": [37, 37, 48, 51, 56, 69, 76, 79, 92, 140, 172, 202, 207, 234, 265], "permittivity_that_each_adds": [0.48, 1.03, 0.18, 0.02, 0.38, 0.02, 0.35, 0.48, 0.02, 2.33, 0.78, 0.03, 0.54, 0.24, 0.01], "other_optical_frequencies_cm-1": [32, 41, 45, 47, 57, 58, 63, 71, 73, 85, 86, 95, 167, 187, 188, 218, 239, 272], "highest_polar_longitudinal_frequency_cm-1": 266}, "ground_state": {"method": "r²SCAN", "program": "dft", "energy_above_hull_meV_per_atom": 21, "magnetic_order": "none"}, "notes_on_the_results": {"notes": ["The k-mesh may be coarse for the vibrations. It wasn't refined further, since a small error in their forces would change the static permittivity by under 4%.", "The least direct gap is only 0.77 eV in r²SCAN, whose gaps are usually too narrow, so the electronic permittivity and the figures that grow with it may be too large. In our tests r²SCAN's ε∞ was 7% above measurement in GaAs, but 29% in Cu₂O, whose band edge has d states.", "Of the 6.88 that the ions add to the mean permittivity, 2.33 comes from the vibration at 140 cm⁻¹ (kinetic energy 81% S and 17% Ag), 1.03 from that at 37 cm⁻¹ (89% Ag and 11% S) and 0.78 from that at 172 cm⁻¹ (79% S and 21% Ag). The lowest vibration that adds 0.1 or more is at 37 cm⁻¹ (96% Ag), and adds 0.48. The polar vibrations' mean frequency, weighted by what each adds and taken over inverse squares, is 66 cm⁻¹.", "The lowest optical vibration's kinetic energy is 76% Ag and 14% S, and the highest one's 94% S.", "The structure's symmetry forbids piezoelectricity.", "The remaining notes are on the crystal's structure and ground state.", "The crystal lies 21 meV per atom above another structure of this formula, one built by analogy with a form of CsAu₃S₂, in space group P-3m1."]}, "run_times": {"this_property": ["r²SCAN DFPT Γ-point phonons, permittivity and Born charges with their ground state (12 atoms, 144 k-points, further k-points of its own for the field's response): 2.0 min on 16 vCPUs (AMD EPYC)."]}}